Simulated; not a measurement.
{"formula": "ZrCoSb", "space_group": "F-43m", "property": "sound speeds, the Debye temperature, and rough estimates of the thermal conductivity", "method": {"name": "Christoffel's equation for sound, starting from the crystal as relaxed in PBE+D3", "program": "dft", "run_in": "PBE+D3", "by_quantity": ["Debye temperature, longitudinal speed of sound, transverse speed of sound: PBE+D3, from the elastic constants"], "in_general": "The elastic constants, from strained cells in the ground state's own method, give the speeds and the Debye temperature. Cahill's model gives the conductivity of a glass, and Slack's formula a rough one for the crystal, with no scattering calculated and the anharmonicity guessed from Poisson's ratio. In our test on 51 measured crystals, with r²SCAN's elastic constants, Slack's was typically off by a factor of 2.6, either way. The ground state's own program gives the stresses. Our own scripts fit the elastic constants to them, and apply the published formulas."}, "structure": {"cell": {"a": 6.03}, "sites": [["Zr", "4a", 0, 0, 0], ["Co", "4c", 0.25, 0.25, 0.25], ["Sb", "4b", 0.5, 0.5, 0.5]], "relaxed_in": "PBE+D3", "starting_structure": "a calculated one from the Open Quantum Materials Database"}, "values": {"longitudinal_sound_speed_of_a_polycrystal_in_km/s": 5.64, "shear_sound_speed_of_a_polycrystal_in_km/s": 3.23, "Debye_mean_of_the_sound_speeds_in_km/s": 3.57, "highest_sound_speed_in_any_direction_in_km/s": 5.95, "lowest_sound_speed_in_any_direction_in_km/s": 2.99, "acoustic_impedance_of_a_polycrystal_in_MRayl": 46.5, "Debye_temperature_from_the_elastic_constants_in_K": 404, "least_lattice_thermal_conductivity_at_300_K_by_Cahill's_model_in_W/(m_K)": 0.87, "lattice_thermal_conductivity_at_300_K_by_Slack's_formula_in_W/(m_K)": 34.2}, "notes_on_the_results": {"notes": ["Sound, from the elastic constants by the DFT code's PBE+D3: in a polycrystal 5.64 km/s lengthwise and 3.23 in shear, from a bulk modulus of 148 GPa, a shear modulus of 85.8 GPa and a density of 8.24 g/cm³. Its acoustic impedance is 46.5 MRayl.", "The three waves' speeds in km/s are 5.95, 2.99 and 2.99 along a. Over all directions they range from 2.99 to 5.95.", "Debye temperature: 404 K, from a mean speed of 3.57 km/s, which is over the single crystal's directions and weights the slowest waves most.", "Cahill's model gives 0.87 W/(m K) at 300 K for the conductivity that its lattice would have as a glass, which is roughly the least that it could have.", "Slack's formula gives 34 W/(m K) at 300 K, for 3 atoms in the primitive cell and a Grüneisen parameter of 1.53, which is only guessed from Poisson's ratio, 0.26. No scattering of phonons was calculated."]}, "run_times": {"this_calculation": ["PBE+D3 relaxation in a fixed cell for the elastic constants, 2 runs (3 atoms, 7×7×7 k-mesh): 5 s (4 steps) and 8 s (3 steps) on 4 vCPUs."]}}